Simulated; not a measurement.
{"formula": "GeSb2Te4", "space_group": "R3m", "property": "point defect", "of": {"defect": "Te vacancy", "site": ["Te", "3a", 0, 0, 0.4379]}, "method": {"name": "r²SCAN+rVV10 supercell at one k-point, searched from several starting structures in PBEsol, corrected for its size, and set against HSE06's band edges", "program": "VASP 6.6.1, with our DFT code for the band edges and the permittivity, and pydefect 0.10.1 for the correction", "known_error": "Seven anion vacancies' levels were 0.6 eV from measured ones on average; formation energies were 0.5 eV off for Schottky and Frenkel pairs, nearly all in halides, and a like calculation of neutral oxygen vacancies was 0.8 eV off."}, "notes": ["The remaining notes are on the crystal's structure and ground state.", "Without spin–orbit coupling, a narrow gap in r²SCAN+rVV10 of a compound of Sb, Te, Hg or Tl can be too wide as well as too narrow.", "With spin–orbit coupling a gap in r²SCAN+rVV10 is usually too narrow, so it needn't be nearer the real one than the gap without."], "caution": "Some of these results are doubtful; see the notes after them.", "values": {"host_band_gap_eV": 0.4, "stable_charges": [0], "further_charges_may_be_stable": true, "transition_levels": [], "formation_energy_with_fermi_level_at_valence_band_top_eV": {"+2": 1.6, "0": 1.58}, "formation_energy_with_fermi_level_in_mid_gap_eV": 1.58, "growth_for_these_energies": {"favours_the_defect": "most", "chemical_potentials_from_elements_at_0_K_eV": {"Te": -0.14}, "in_equilibrium_with": ["the phases into which the crystal would decompose, in its place", "elemental Ge", "solid GeSbTe₃ (structure by analogy)", "solid GeSb₆Te₁₀ (structure by analogy)"]}}, "structure": {"cell": {"a": 4.243, "c": 41.948}, "sites": [["Ge", "3a", 0, 0, 0], ["Sb", "3a", 0, 0, 0.1452], ["Sb", "3a", 0, 0, 0.5739], ["Te", "3a", 0, 0, 0.2821], ["Te", "3a", 0, 0, 0.4379], ["Te", "3a", 0, 0, 0.7], ["Te", "3a", 0, 0, 0.8603]], "relaxed_in": "r²SCAN+rVV10", "starting_structure": "a calculated one from the Materials Project"}, "ground_state": {"method": "r²SCAN+rVV10", "program": "our DFT code", "energy_above_hull_meV_per_atom": 15, "magnetic_order": "none"}, "notes_on_the_results": {"notes": ["Charges from +2 to 0 were calculated, in a supercell of 49 atoms whose images lie 11.2 Å apart. There, at one mean-value k-point, away from Γ, VASP relaxed nine defect structures with PBEsol, and then, with r²SCAN+rVV10, the best at each charge that the defect held. A relaxation stops, often at its first step in the second functional, once it is predicted to gain under 4 meV more in the first or 8 meV in the second, and that gain is counted. One that runs out of steps may have up to 50 meV left. The size correction (after Kumagai and Oba) uses a static permittivity of 34 to 156 by axis, from our DFT code's perturbation theory with r²SCAN. That functional gives this crystal a direct gap of only 0.25 eV, so the permittivity is a rough one, from a coarse k-mesh that avoids the points of high symmetry. Of three sites it is on the one that is lowest at a charge of +2, by 0.09 and 0.20 eV in PBEsol. Its other charges were started only there, and on another site its levels may differ. Of the four sites that Te has, only three were calculated.", "Aligned by the mean electrostatic potential, HSE06's valence-band top lies 0.05 eV below r²SCAN+rVV10's, and its conduction-band bottom 0.07 eV above r²SCAN+rVV10's, whose gap is 0.28 eV with the supercell's settings. Spin–orbit coupling is left out, and may narrow that gap by up to a few tenths of an eV. Unless it is said below, a deep level stays put while those edges move, so its depth changes by that edge's shift.", "The defect seems to be neutral at every Fermi level, with no level in the gap. No positive state was found to be stable in the gap (though the crossing (+2/0) lies only 0.01 eV inside the valence band).", "At a charge of 0, its 3 nearest Sb (at first 2.99 Å away) move by up to 0.1 Å outwards and 0.3 Å inwards.", "These energies put the crystal 15 meV per atom above its competing phases of other formulas, which is within the functional's error, so it is taken as level with them, which narrows the chemical potentials' range or fixes them.", "No run was made at a negative charge, since the search stops where PBEsol shows no level of the defect's own for more electrons, so such a state isn't ruled out. Not every starting structure settled in the search for a distortion that traps an electron at a charge of +2, so a lower state at a charge of +1 may have been missed.", "A separate search, for the crystal's doping limits, found this defect lower, with a formation energy at the valence-band top of 0.72 eV at a charge of −2 and 0.34 eV at −3, though perhaps on another site. So a stable charge or a level may be missing or wrong here.", "The remaining notes are on the crystal's structure and ground state.", "Another structure of this formula, one from Alexandria in space group R-3m, lies 7 meV per atom below the crystal."]}, "run_times": {"this_property": ["Our DFT code, r²SCAN single point, 2 runs (7 atoms): 5 s (49 k-points) and 8 s (196 k-points) on 4 vCPUs (AMD EPYC 9R45).", "Our DFT code, r²SCAN single point with band energies, 4 runs (7 atoms): from 6 s (121 k-points, bands at 3 k-points) to 14 s (121 k-points, bands at 88 k-points) on 4 vCPUs, summing to 39 s.", "Our DFT code, HSE06 single point with band energies, 2 runs (7 atoms, 100 k-points, bands at 3 k-points): 74 to 80 s each on 16 vCPUs (AMD EPYC).", "Our DFT code, r²SCAN DFPT permittivity and Born charges with their ground state (7 atoms, 49 k-points): 4.8 min on 4 vCPUs (Intel Xeon 6975P-C).", "Our DFT code, r²SCAN DFPT Γ-point phonons with their ground state (7 atoms, 49 k-points): 14 min on 4 vCPUs (AMD EPYC 9R45).", "pydefect, finite-size charge corrections, 7 runs: 2 to 4 s each on 4 vCPUs, summing to 19 s.", "Its runs, timed or not, include those on the perfect crystal, and any on an element, but not those behind its hull of competing phases."]}}